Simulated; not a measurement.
{"formula": "Li2BaI4", "space_group": "I-42d", "property": "electric field gradients and quadrupole couplings", "method": {"name": "r²SCAN+rVV10", "program": "dft", "known_error": "In our tests on 74 crystals, 83 quadrupole couplings of various elements lay typically 10% from the measured ones, and within 25% four times in five, though small ones can be far off."}, "notes": ["The gradients are for atoms at rest. Vzz is the tensor's principal value of largest size. A coupling is the size of eQVzz/h, for the isotope's tabulated quadrupole moment Q (Stone, IAEA, INDC(NDS)-0833, 2021).", "Spin–orbit coupling is left out, which can move the gradients at and beside I. In our tests it moved some heavy elements' by next to nothing, and Bi's in Bi₂Se₃ by over half.", "The remaining notes are on the crystal's structure and ground state.", "The gap of a halide in r²SCAN+rVV10 is typically 25 to 35% too narrow, by our tests.", "With spin–orbit coupling a gap in r²SCAN+rVV10 is usually too narrow, so it needn't be nearer the real one than the gap without."], "structure": {"cell": {"a": 10.834, "c": 8.946}, "sites": [["Li", "8d", 0.4364, 0.25, 0.125], ["Ba", "4a", 0, 0, 0], ["I", "16e", 0.0329, 0.6939, 0.9096]], "relaxed_in": "r²SCAN+rVV10", "starting_structure": "a calculated one from the Alexandria database"}, "values": {"sites": {"Li": {"Vzz_1e21_V_per_m2": -0.055, "asymmetry": 0.8, "isotope": "7Li", "quadrupole_coupling_size_MHz": 0.053, "highest_NQR_line_MHz": 0.029}, "Ba": {"Vzz_1e21_V_per_m2": 5.63, "asymmetry": 0.0, "isotope": "137Ba", "quadrupole_coupling_size_MHz": 32.1, "highest_NQR_line_MHz": 16.1}, "I": {"Vzz_1e21_V_per_m2": 11.8, "asymmetry": 0.6, "Vzz_axis": "at 50° to its shortest bond (to Li)", "isotope": "127I", "quadrupole_coupling_size_MHz": 196, "highest_NQR_line_MHz": 55.4}}}, "ground_state": {"method": "r²SCAN+rVV10", "program": "dft", "energy_above_hull_meV_per_atom": 39, "magnetic_order": "none"}, "notes_on_the_results": {"notes": ["By Löwdin's projections, I's p orbital along the axis of Vzz holds 1.81 electrons, and the two across it 1.87 each on average. These counts move charge from anions to cations, so they compare only between sites with like neighbours, and to about 0.03 electron. In our tests an imbalance of under 0.2 electron followed the gradient poorly."]}, "run_times": {"this_property": ["r²SCAN+rVV10 single point with electric field gradients (14 atoms, 96 k-points): 55 s on 4 vCPUs (Intel Xeon).", "r²SCAN+rVV10 single point (14 atoms, 96 k-points): 75 s on 4 vCPUs (Intel Xeon).", "Together these used 8.7 vCPU-minutes."]}}